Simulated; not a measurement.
{"formula": "SrZn2Al2", "space_group": "I4/mmm", "property": "Bader charges", "method": {"name": "r²SCAN, with Bader's analysis of the density", "program": "our DFT code", "known_error": "In our tests on over 100 crystals, our DFT code's and VASP's mean charges of an element differed by 0.01 e in the median, and by about 0.3 e at most, in perchlorates, where our DFT code's match a calculation with all the electrons."}, "notes": ["A Bader charge is not an oxidation state: in a salt it's usually smaller, and in an alloy it also counts how the atoms share the space.", "Our own script averages the atoms' charges, and gives any maximum of the density on a bond between two like atoms of a non-metal or metalloid to those atoms.", "Electrons between the atoms, as in an electride, count as an atom's unless the density has a maximum there."], "values": {"mean_charges_e": {"Sr": 1.34, "Zn": -1.19, "Al": 0.52}, "mean_basin_volumes_Å3": {"Sr": 18.9, "Zn": 24.5, "Al": 16.9}}, "structure": {"cell": {"a": 4.238, "c": 11.327}, "sites": [["Sr", "2a", 0, 0, 0], ["Zn", "4e", 0, 0, 0.3866], ["Al", "4d", 0, 0.5, 0.25]], "relaxed_in": "r²SCAN", "starting_structure": "a calculated one from the Open Quantum Materials Database"}, "ground_state": {"method": "r²SCAN", "program": "our DFT code", "energy_above_hull_meV_per_atom": 0, "magnetic_order": "none"}, "run_times": {"this_property": ["Our DFT code, r²SCAN single point with Bader charges (5 atoms, 864 k-points): 10 s on 4 vCPUs (AMD EPYC)."]}}